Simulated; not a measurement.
{"formula": "SrAg2GeSe2S2", "space_group": "C2", "property": "band gap", "method": {"name": "HSE06, without phonons or spin–orbit coupling, but for the values that name the coupling", "program": "dft", "known_error": "In our tests on 80 compounds of Cu or Ag, HSE06 missed the measured gap by 0.35 eV on average, and was usually too narrow."}, "notes": ["Coordinates of k are in the reciprocal axes of the conventional cell."], "values": {"band_gap_eV": 1.12, "gap_type": "indirect", "valence_top_at": "zone-boundary point k = (0, 1, 0)", "conduction_bottom_at": "Γ", "least_direct_gap_eV": 1.28, "least_direct_gap_at": "zone-boundary point k = (0, 1, 0)", "band_gap_with_spin_orbit_eV": 1.11}, "structure": {"cell": {"a": 9.844, "b": 7.836, "c": 6.949, "beta": 133.79}, "sites": [["Ag", "2a", 0, 0, 0], ["Ag", "2a", 0, 0.3831, 0], ["Sr", "2b", 0, 0.6767, 0.5], ["Ge", "2b", 0, 0.1652, 0.5], ["Se", "4c", 0.1954, 0.3387, 0.885], ["S", "4c", 0.1822, 0.0056, 0.4912]], "relaxed_in": "r²SCAN", "starting_structure": "a calculated one from the Open Quantum Materials Database"}, "ground_state": {"method": "r²SCAN", "program": "dft", "energy_above_hull_meV_per_atom": 8, "band_gap_eV": 0.62, "magnetic_order": "none"}, "notes_on_the_results": {"notes": ["The gap with spin–orbit coupling is HSE06's, less the 0.01 eV that the coupling takes from the gap in r²SCAN on this structure."]}, "run_times": {"this_property": ["HSE06 single point with band energies (8 atoms, 100 k-points, bands at 1 k-point): 24 s on 16 vCPUs (AMD EPYC).", "r²SCAN+SOC single point with band energies (8 atoms, 72 k-points, with a search for the band edges over many further k-points): 37 s on 16 vCPUs (AMD EPYC).", "Together these used 16 vCPU-minutes.", "Of these, the runs added for a study of the band edges with spin–orbit coupling (methods run: r²SCAN+SOC) used 9.9 vCPU-minutes.", "A calculation may also rest on runs that weren't added for it."]}}